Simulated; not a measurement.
{"formula": "SrAuGa", "space_group": "P6_3/mmc", "property": "Mössbauer parameters", "of": {"nucleus": "197Au"}, "method": {"name": "r²SCAN", "program": "dft", "known_error": "Those of linear gold(I) were 11 to 38% too small, and those of square-planar gold(III) up to 1.9 mm/s off, most of all where the measured one is near zero."}, "notes": ["Spin–orbit coupling is left out, which can move the gradients at and beside Au. In our tests it moved some heavy elements' by next to nothing, and Bi's in Bi₂Se₃ by over half.", "The line was fitted to shifts from −1.47 to +2.45 mm/s, so one outside that range may be further off."], "structure": {"cell": {"a": 4.523, "c": 8.554}, "sites": [["Sr", "2a", 0, 0, 0], ["Au", "2c", "1/3", "2/3", 0.25], ["Ga", "2d", "1/3", "2/3", 0.75]], "relaxed_in": "r²SCAN", "starting_structure": "a calculated one from the Alexandria database"}, "values": {"sites": {"Au": {"isomer_shift_mm_per_s": null, "quadrupole_splitting_mm_per_s": 3.4, "Vzz_1e21_V_per_m2": 32.1, "asymmetry": 0, "Vzz_axis": "along c"}}}, "ground_state": {"method": "r²SCAN", "program": "dft", "energy_above_hull_meV_per_atom": 27, "magnetic_order": "none"}, "notes_on_the_results": {"notes": ["The parameters are for atoms at rest. Velocities are for the γ ray of 77.3 keV. The splitting has the sign of eQVzz, for the ground level's tabulated quadrupole moment Q of +547 mb (Stone, IAEA, INDC(NDS)-0833, 2021).", "At Au the isomer shift comes out as +5.17 mm/s.", "By Löwdin's projections in the DFT code, Au's d orbitals hold 9.60 electrons, and dxy + dx²−y² − (dxz + dyz)/2 − dz² is −0.06, with z along the axis of Vzz. These counts move charge from anions to cations, so they compare only between sites with like neighbours, and to about 0.03 electron. A positive imbalance makes Vzz more positive, but uneven p orbitals, which aren't counted, often outweigh it.", "The isomer shift is against a source in Pt, from the density at the nucleus by a straight line that is fitted to the measured shifts of 12 sites. It misses those by nearly a fifth of their range, so the shift isn't given as a value.", "The remaining notes are on the crystal's structure and ground state.", "The crystal lies 27 meV per atom above another structure of this formula, one from OQMD in space group Imm2."]}, "run_times": {"this_property": ["r²SCAN single point with electric field gradients (6 atoms, 3,240 k-points): 45 s on 4 vCPUs (Intel Xeon).", "r²SCAN single point with electric field gradients on a coarser k-mesh as a check (6 atoms, 1,568 k-points): 20 s on 4 vCPUs (Intel Xeon).", "r²SCAN single point (6 atoms, 726 k-points): 15 s on 4 vCPUs (Intel Xeon).", "Together these used 5.3 vCPU-minutes."]}}